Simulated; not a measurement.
{"formula": "CH3NdO7S", "space_group": "P4_3", "property": "band gap", "method": {"name": "HSE06, without phonons or spin–orbit coupling", "program": "our DFT code"}, "notes": ["Real 4f levels can lie within the gap, and absorb light below it.", "The remaining notes are on the crystal's structure and ground state.", "Nd is calculated as trivalent, with its 4f electrons held in the core, so their moment and levels are left out. Its PAW file is pslibrary's, regenerated with an added f projector that was set by agreement with VASP."], "structure": {"cell": {"a": 6.879, "c": 11.581}, "sites": [["Nd", "4a", 0.1106, 0.3566, 0], ["H", "4a", 0.0077, 0.8401, 0.9567], ["H", "4a", 0.1697, 0.5958, 0.7742], ["H", "4a", 0.373, 0.5369, 0.82], ["C", "4a", 0.0954, 0.8476, 0.0356], ["S", "4a", 0.2538, 0.3852, 0.3105], ["O", "4a", 0.0126, 0.8533, 0.3235], ["O", "4a", 0.1316, 0.3338, 0.2105], ["O", "4a", 0.1337, 0.4645, 0.4037], ["O", "4a", 0.1403, 0.6938, 0.0875], ["O", "4a", 0.2087, 0.6485, 0.6033], ["O", "4a", 0.2393, 0.5631, 0.8446], ["O", "4a", 0.3989, 0.5353, 0.2762]], "relaxed_in": "r²SCAN+rVV10", "starting_structure": "a measured one from the Crystallography Open Database"}, "values": {"band_gap_eV": 6.43, "gap_type": "indirect, but nearly direct", "valence_top_at": "M", "conduction_bottom_at": "Γ", "least_direct_gap_eV": 6.45, "least_direct_gap_at": "M"}, "ground_state": {"method": "r²SCAN+rVV10", "program": "our DFT code", "energy_above_hull_meV_per_atom": 34, "band_gap_eV": 5.06, "magnetic_order_without_4f_moments": "none"}, "notes_on_the_results": {"on_the_method": {"known_error": "In our tests on 19 crystals other than halides to which it gave over 6 eV, HSE06 missed the measured gap, mostly an edge of absorption, by 0.65 eV on average, and was usually too narrow."}}, "run_times": {"this_property": ["Our DFT code, HSE06 single point with band energies (52 atoms, 18 k-points, bands at 4 k-points): 5.8 min on 16 vCPUs (AMD EPYC)."]}}